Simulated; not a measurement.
{"formula": "C28H40O2", "space_group": "P-1", "property": "band gap", "method": {"name": "HSE06, without phonons or spin–orbit coupling, but for the values that name the coupling", "program": "dft", "known_error": ""}, "notes": ["Coordinates of k are in the reciprocal axes of the conventional cell."], "values": {"band_gap_eV": 1.98, "gap_type": "indirect", "valence_top_at": "Γ", "conduction_bottom_at": "zone-boundary point k = (0.5, 0, 0.5)", "least_direct_gap_eV": 2.04, "least_direct_gap_at": "zone-boundary point k = (0.5, 0, 0.5)", "band_gap_with_spin_orbit_eV": 1.98}, "structure": {"cell": {"a": 5.952, "b": 10.063, "c": 10.193, "alpha": 81.27, "beta": 76.71, "gamma": 79.46}, "sites": [["C", "2i", -0.0076, 0.2856, 0.3052], ["C", "2i", 0.0074, 0.3807, 0.4053], ["C", "2i", 0.0575, 0.2002, 0.7821], ["C", "2i", 0.0621, 0.139, 0.3676], ["C", "2i", 0.149, 0.3159, 0.1668], ["C", "2i", 0.1552, 0.233, 0.0574], ["C", "2i", 0.2632, 0.6934, 0.7102], ["C", "2i", 0.2808, 0.4172, 0.14], ["C", "2i", 0.3067, 0.1844, 0.8077], ["C", "2i", 0.3056, 0.265, 0.9229], ["C", "2i", 0.3979, 0.0328, 0.8426], ["C", "2i", 0.4372, 0.3655, 0.9065], ["C", "2i", 0.4321, 0.4473, 0.0113], ["C", "2i", 0.4642, 0.2345, 0.6751], ["H", "2i", 0.0124, 0.6922, 0.2389], ["H", "2i", 0.0551, 0.879, 0.534], ["H", "2i", 0.048, 0.5128, 0.6295], ["H", "2i", 0.0596, 0.8454, 0.1315], ["H", "2i", 0.0637, 0.15, 0.6931], ["H", "2i", 0.0497, 0.065, 0.303], ["H", "2i", 0.1088, 0.6445, 0.4978], ["H", "2i", 0.1838, 0.37, 0.4241], ["H", "2i", 0.2407, 0.1235, 0.3842], ["H", "2i", 0.2881, 0.7587, 0.7798], ["H", "2i", 0.2884, -0.0113, 0.9332], ["H", "2i", 0.2744, 0.4772, 0.2203], ["H", "2i", 0.3165, 0.5875, 0.7481], ["H", "2i", 0.3758, 0.7156, 0.6111], ["H", "2i", 0.3957, -0.0222, 0.7584], ["H", "2i", 0.4086, 0.3415, 0.6408], ["H", "2i", 0.3533, 0.7786, 0.3159], ["H", "2i", 0.4561, 0.1741, 0.5964], ["H", "2i", 0.4224, 0.9804, 0.1437], ["H", "2i", 0.4495, 0.6143, 0.1909], ["O", "2i", 0.039, 0.1395, 0.0781]], "relaxed_in": "r²SCAN+rVV10", "starting_structure": "a measured one from the Crystallography Open Database"}, "ground_state": {"method": "r²SCAN+rVV10", "program": "dft", "energy_above_hull_meV_per_atom": 113, "band_gap_eV": 1.43, "magnetic_order": "none"}, "notes_on_the_results": {"notes": ["Spin–orbit coupling doesn't change the gap in r²SCAN on this structure, and so is taken not to change HSE06's.", "The remaining notes are on the crystal's structure and ground state.", "Its volume ends 9% smaller than in the measured structure from which it began. The calculation leaves out thermal and zero-point expansion."]}, "run_times": {"this_property": ["HSE06 single point with band energies (70 atoms, 20 k-points, bands at 7 k-points): 31 s on 32 vCPUs (AMD EPYC).", "r²SCAN single point, 2 runs (70 atoms): 5 s (20 k-points) and 15 s (72 k-points) on 16 vCPUs (AMD EPYC).", "r²SCAN single point with band energies, 2 runs (70 atoms, 20 k-points): 12 s (bands at 52 k-points) and 36 s (bands at 30 k-points) on 16 vCPUs.", "r²SCAN+SOC single point with band energies (70 atoms, 20 k-points, with a search for the band edges over many further k-points): 26 s on 16 vCPUs (AMD EPYC).", "Together these used 42 vCPU-minutes.", "Of these, the runs added for a study of the band edges with spin–orbit coupling (methods run: r²SCAN, r²SCAN+SOC) used 25 vCPU-minutes.", "A calculation may also rest on runs that weren't added for it."]}}